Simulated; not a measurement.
{"formula": "ZnSnSi2O6", "space_group": "C2/c", "property": "relaxed structure and formation energy", "method": {"name": "r²SCAN", "program": "dft", "known_error": "On oxides and halides in our tests, it missed measured formation enthalpies by 0.07 eV per atom and volumes by 1% on average. Its competing phases and elements may have used any of our builds. Put on one zero, their energies agreed within 0.13 meV per atom in nine of ten, but about one magnetic run in fifty ended in another state."}, "notes": ["A learned potential took the relaxation's first steps, and DFT finished it. No distortion of lower symmetry was looked for, except any that an order of spins or orbitals brings, so the crystal may be unstable against one.", "The values with spin–orbit coupling rest on a further run, with no atom moved. All the others leave it out.", "The hull is built from a list of measured and predicted phases of these elements, in the same method. Most of those were relaxed by a learned potential and then loosely by DFT, which in a few left the potential's cell as it was.", "A label such as O1 counts that element's sites, in the structure's order.", "The formation energy is relative to hcp Zn, grey Sn, diamond Si and O₂ molecules.", "The gap in r²SCAN is typically 20 to 30% too narrow, by our tests."], "values": {"formation_energy_eV_per_atom": -2.346, "energy_above_hull_meV_per_atom": 86, "cohesive_energy_eV_per_atom": 5.46, "band_gap_eV": 3.61, "gap_is_direct": false, "least_direct_gap_eV": 3.69, "density_g_per_cm3": 4.2, "volume_Å3_per_atom": 13.29, "magnetic_order": "none", "formation_energy_with_spin_orbit_eV_per_atom": -2.343, "band_gap_with_spin_orbit_eV": 3.59, "least_direct_gap_with_spin_orbit_eV": 3.67, "dimensions_of_bonding": 3, "is_polar": false, "nearest_neighbours_Å": {"Si–O": 1.61, "Zn–O": 1.92, "Sn–O": 2.15}, "neighbours": {"Zn": "4 O (2 at 1.92 and 2 at 1.98 Å) [ZnO₄, with angles of 90, 99, 126 and 162°]", "Sn": "4 O (2 at 2.15 and 2 at 2.30 Å) [SnO₄, all to one side, with angles of 76, 81, 88 and 159°]", "Si": "4 O (1 at 1.61, 1 at 1.63 and 2 at 1.64 Å) [SiO₄ tetrahedron, angles 104 to 113°]", "O1": "1 Si at 1.63 Å, 1 Zn at 1.92 Å and 1 Sn at 2.15 Å", "O2": "1 Si at 1.61 Å, 1 Zn at 1.98 Å (Si–O–Zn 145°) and 1 Sn at 2.30 Å", "O3": "2 Si at 1.64 Å (173° apart)"}, "shortest_distances_of_other_pairs_Å": {"Zn–Sn": 3.02, "Zn–Si": 3.09, "Si–Si": 3.27, "Sn–Si": 3.37, "Sn–Sn": 3.96}, "lowest_mixture_of_other_formulas": [{"formula": "SiO2", "space_group": "P3_221", "share_of_atoms": 0.45, "formation_energy_eV_per_atom": -3.021, "structure_is_from": "the Materials Project"}, {"formula": "Zn2SiO4", "space_group": "R-3", "share_of_atoms": 0.35, "formation_energy_eV_per_atom": -2.263, "structure_is_from": "the Materials Project"}, {"formula": "SnO2", "space_group": "P4_2/mnm", "share_of_atoms": 0.15, "formation_energy_eV_per_atom": -1.869, "structure_is_from": "the Materials Project"}, {"formula": "Sn", "share_of_atoms": 0.05}], "energy_above_that_mixture_meV_per_atom": 86}, "structure": {"cell": {"a": 10.816, "b": 9.629, "c": 5.438, "beta": 110.21}, "sites": [["Zn", "4e", 0, 0.2132, 0.25], ["Sn", "4e", 0, 0.6498, 0.25], ["Si", "8f", 0.2285, 0.0944, 0.7193], ["O", "8f", 0.0905, 0.1812, 0.6179], ["O", "8f", 0.1441, 0.3071, 0.1671], ["O", "8f", 0.2278, 0.0084, 0.4586]], "relaxed_in": "r²SCAN", "before_relaxation": {"source": "a calculated one from the Alexandria database", "space_group": "C2/c", "cell": {"a": 10.911, "b": 9.922, "c": 5.515, "beta": 110.41}, "sites": [["Zn", "4e", 0, 0.2173, 0.25], ["Sn", "4e", 0, 0.6518, 0.25], ["Si", "8f", 0.2271, 0.092, 0.716], ["O", "8f", 0.0903, 0.1794, 0.6157], ["O", "8f", 0.1434, 0.314, 0.1716], ["O", "8f", 0.2257, 0.0063, 0.4576]]}}, "notes_on_the_results": {"notes": ["Through its 4 O, Zn shares edges with 2 Sn, and corners with 4 Si. Through its 4 O, Sn shares edges with 2 Zn, and corners with 4 Si. Through its 4 O, Si shares corners with 2 Zn, 2 Sn and 2 Si (Si–O–Si 173°).", "Another structure of this formula, one from the Materials Project in space group Pbca, lies 13 meV per atom above the crystal.", "No moments survive from a start with parallel spins.", "The band gap is indirect, from Γ to a point near k = (0.75, 0, −0.04). The least direct gap lies at a point near k = (0.74, 0, −0.03). Here k is in the reciprocal axes of the conventional cell."]}, "run_times": {"relaxation_and_ground_state": ["The learned potential PET-MAD, first guess at the structure, which DFT may not use (20 atoms): 9 s on 4 vCPUs (AMD EPYC).", "r²SCAN single point, 2 runs (20 atoms): 13 s (24 k-points) and 16 s (40 k-points, spin-polarised) on 4 vCPUs (AMD EPYC).", "r²SCAN single point (20 atoms, 144 k-points): 10 s on 16 vCPUs (AMD EPYC).", "r²SCAN relaxation (20 atoms, 40 k-points, 7 steps): 10 s on 16 vCPUs (AMD EPYC).", "r²SCAN single point with band energies, 4 runs (20 atoms, 40 k-points): from 7 s (bands at 34 k-points) to 10 s (bands at 90 k-points) on 16 vCPUs (AMD EPYC), summing to 33 s.", "r²SCAN+SOC single point with band energies (20 atoms, 24 k-points, bands at 13 k-points): 11 s on 16 vCPUs (AMD EPYC).", "Together these used 20 vCPU-minutes."]}}